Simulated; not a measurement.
{"formula": "HfTeSe", "space_group": "C2/m", "property": "electronic permittivity and Born charges", "method": {"name": "HSE06 perturbation theory, with the ions held, on the structure from r²SCAN+rVV10", "program": "dft", "known_error": "In our tests of HSE06 on 19 crystals without moments, the electronic permittivity was typically 2% from the measured one, and at worst 35% too low."}, "notes": ["The structure's stability wasn't tested in HSE06."], "caution": "Some of these results are doubtful; see the notes after them.", "values": {"electronic_permittivity": null, "refractive_index": null, "principal_refractive_indices": null, "birefringence": null, "reflectance_below_the_gap": null, "electronic_polarisability_Å3_per_formula_unit": null, "electronic_permittivity_tensor": null, "born_charges_e": null}, "structure": {"cell": {"a": 14.508, "b": 3.871, "c": 6.683, "beta": 115.22}, "sites": [["Hf", "4i", 0.2502, 0, 0.2592], ["Te", "4i", 0.1137, 0, 0.7936], ["Se", "4i", 0.3649, 0, 0.6938]], "relaxed_in": "r²SCAN+rVV10", "starting_structure": "a calculated one from the Alexandria database"}, "ground_state": {"method": "r²SCAN+rVV10", "program": "dft", "energy_above_hull_meV_per_atom": 4, "magnetic_order": "none"}, "notes_on_the_results": {"notes": ["The numbers that follow are only as calculated, and are too unsure to count as results. The response to a field didn't converge with the k-points of our usual mesh, and no finer one was run.", "Electronic permittivity ε∞, with the ions held: 12.13 along b, and from 6.44 to 11.69 in the plane of a and c, with a mean of 10.09. Well below the gap and above the vibrations, the mean gives a refractive index of 3.176, and the birefringence is 0.945. Light that passes straight through the layers has indices of 3.419 and 3.483, which differ by 0.064.", "Born charges in e, as means over directions: Hf +5.27 (principal values +1.75, +6.97 and +7.09), Te −2.42 (principal values −3.29, −3.15 and −0.83), Se −2.85 (principal values −3.82, −3.81 and −0.92).", "Where the gap without exact exchange is narrow or closed, as it is here, HSE06's electronic permittivity can be far off.", "Spin–orbit coupling closes the gap in r²SCAN+rVV10, so these values, which leave it out, may be far off.", "The remaining notes are on the crystal's structure and ground state.", "In r²SCAN+rVV10, a gap as narrow as this crystal's is often half the real one, or less.", "Spin–orbit coupling takes the ground state's density of states at the Fermi level from 0.00 to 0.04 per eV per atom."]}, "run_times": {"this_property": ["HSE06 single point (6 atoms, 48 k-points): 34 s on 16 vCPUs (Intel Xeon).", "HSE06 DFPT permittivity and Born charges with their ground state (6 atoms, 48 k-points): 17 min on 16 vCPUs (AMD EPYC).", "Together these used 4.7 vCPU-hours."]}}